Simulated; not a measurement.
{"subject": "Diffusion of one Cu adatom on Cu(111) with Cr in a quarter of its top layer", "series": ["Adatoms on Cu(111) with Cr in a quarter of its top layer, in which the adatom changes", "Cu adatoms on Cu(111), with a solute in a quarter of its top layer, in which the solute changes"], "substrate": "The cell has Cr₄Cu₆₀ and one adatom, in 10.08 × 10.08 Å at 60°, and is 21.7 Å high. It was cut from the fcc crystal (a = 3.564 Å in PBEsol), with close-packed rows along x, and its lowest 32 atoms are held. The added element's arrangement is a chosen model, p(2×2), and wasn't compared with others, such as mixed, clustered or misfitted ones. In PBEsol the slab's moments of over 0.3 μB are all parallel. The clean slab was relaxed in each semilocal method, also from one random shake, which found nothing lower by over 0.02 eV. No other reconstruction was tried, whatever the real face does.", "method": {"PBEsol": "Plane-wave PAW in the DFT code, with a cutoff of 420 eV (the middle of a smooth one), 3 × 3 k-points centred on Γ, Gaussian smearing of 0.15 eV extrapolated to zero, and a dipole correction. Spin is collinear, with a free moment. Each site and saddle is converged to 0.03 eV/Å on DFT's own forces, and each saddle's DFT curvature along its path is negative or nearly zero, unless a doubt says otherwise. Forces had an SCF tolerance of 1e-6 eV an atom, which is looser than the default. Each energy had the default, and the program's search for lower electronic states. In a magnetic slab that search keeps the order of the slab's moments.", "r²SCAN+rVV10": "Converged in the same way at its own lattice constant (-0.1%), with a cutoff of 510 eV. Its points began at PBEsol's, and it had no search of its own for other sites or paths.", "RPBE": "Converged in the same way at its own lattice constant (+3.1%), with a cutoff of 420 eV. Its points began at PBEsol's, and it had no search of its own for other sites or paths.", "search": "The learned potential PET-OMat-S v1.0.0 and then PET-MAD-S v1.6.0, corrected to this case's 15 PBEsol points, proposed the structures. From 10 unlike places it found 2 sites and traced 1 path between sites, and 5 exchanges with one surface atom, of which DFT followed the lowest if it came within about 0.6 eV of the hops. Every energy here is DFT's, but which sites a saddle joins, and the stability of each point in other directions, rest on that corrected potential. An exchange that DFT didn't follow can still end far below the adatom's lowest site.", "left_out": "The energies have no zero-point or thermal part, and no spin–orbit coupling. The cell is neutral, and the surface has no defects but those named."}, "known_errors": ["No measurement on a strained, capped, alloyed or partly covered metal was compared. Against 87 measured barriers on flat faces, mostly of metals, r²SCAN+rVV10's median error is 26% (0.08 eV), more often too high than too low, which misses our mark of 20%. Between cases that share an adatom or a substrate and differ by over 0.1 eV, it has the right order in 169 of 186 pairs, with a mean error of 47% of the mean difference. The measurements have errors too, and those of different laboratories sometimes differ severalfold. On the 67 that all three have, the median errors are 25% in r²SCAN+rVV10, 26% in PBEsol and 19% in RPBE.", "Against 26 measured adsorption energies of metal atoms, nearly all on metals, r²SCAN+rVV10's median error is 26% (0.53 eV; always guessing the measured median gives 15%), and it binds too strongly in 21. That misses our mark of 10%.", "A harder search from other starts, begun on another potential, was made for 24 random cases of this sort. It changed none of 31 barriers by over 0.03 eV, and 2 more had a value in only one of the searches. Rearranged structures are only met by chance, and it met one over 0.1 eV below the usual search's lowest in 1 of those cases. In one its lowest site was 1.6 eV (20%) higher.", "In 15 random cases on flat metals, two more layers with a finer k-mesh and more vacuum changed barriers by a mean of 0.01 eV (2% of their mean size) and at most 0.03 eV, and adsorption energies by a mean of 0.04 eV (1% or less of their mean size) and at most 0.14 eV. In 1 case the larger cell gave no barrier. In one more the two cells' lowest sites were unlike structures, 2.8 eV apart.", "In 11 random cases on flat metals, a wider cell changed barriers by a mean of 0.01 eV (3% of their mean size) and at most 0.07 eV, and adsorption energies by a mean of 0.04 eV (1% of their mean size) and at most 0.11 eV. In one more the two cells' lowest sites were unlike structures, 1.1 eV apart."], "meanings": "An adsorption energy is from the clean slab and the free atom, and is negative where the atom binds. A barrier for hopping is the highest saddle on the lowest route that was found from the adatom's lowest site to a copy of it, less that site's energy. A structure counts as rearranged, and not as a site, if an atom of the slab has left its place, or if the adatom lies over 2 Å below where it would touch the slab from above (by covalent radii).", "energies_eV": {"barrier for hopping, in the easiest direction": {"PBEsol": 0.281, "r²SCAN+rVV10": 0.439, "RPBE": 0.235}, "adsorption energy": {"PBEsol": -3.246, "r²SCAN+rVV10": -3.36, "RPBE": -2.427}}, "agreement_between_methods": ["The barrier for hopping spans 0.204 eV among these 3 methods, or 64% of their mean size.", "The adsorption energy spans 0.933 eV among these 3 methods, or 31% of their mean size.", "They agree on the sign of each energy that more than one of them gives."], "rates_per_second": {"about": "At 25, 100, 250 and 400 °C, for crossing one copy of that saddle from the site that its barrier counts from, by transition-state theory with no tunnelling or recrossing. Every method takes PBEsol's prefactors, which treat the adatom alone, on a held slab, as a quantum harmonic oscillator. The prefactors haven't been checked against measurements, and an error of 0.1 eV in a barrier changes a rate 49-fold at 25 °C and 5.6-fold at 400 °C.", "hopping, in the easiest direction": {"prefactor": "2.3e12, 2.3e12, 2.3e12, 2.3e12 (from vibrations of 2.7, 2.7 and 5.7 THz at the site, and 3.3 and 5.8 THz across the saddle)", "PBEsol": "4.0e7, 3.6e8, 4.4e9, 1.8e10", "r²SCAN+rVV10": "8.6e4, 2.7e6, 1.3e8, 1.2e9", "RPBE": "2.4e8, 1.5e9, 1.2e10, 3.9e10", "fastest_over_slowest": "2.8e3, 5.7e2, 92, 34"}}, "routes_in_PBEsol": {"barrier for hopping, in the easiest direction": "Routes of this height span the whole plane. On the corrected potential one of them has 2 moves, of 2.9 and 2.9 Å, and advances by (5.0, 0.0) Å."}, "sites_and_saddles_in_PBEsol": {"lowest site": {"place": "an fcc hollow (above no atom of the second layer)", "nearest_neighbours_A": "3 Cu at 2.35", "height_over_the_clean_slab's_outermost_atom_A": 1.62, "most_displaced_atom_of_the_slab": "Cr, by 0.06 Å", "adatom's_Bader_charge_e": -0.01, "adatom's_Hirshfeld_moment_muB_along_the_top_layer's": 0.05, "change_in_the_work_function_eV": -0.27, "atoms_around_the_adatom_A": "Cu 0.00 0.00 0.00; Cu 1.30 -0.75 -1.81; Cu 0.00 1.50 -1.81; Cu -1.30 -0.75 -1.80; Cr 2.50 1.45 -1.57; Cr 0.00 -2.90 -1.57; Cr -2.51 1.45 -1.57; Cu 1.26 0.73 -3.82; Cu -1.27 0.73 -3.82; Cu 0.00 -1.46 -3.82"}, "saddle of the hop": {"energy_over_the_lowest_site_eV": 0.281, "place": "0.2 Å from a bridge", "nearest_neighbours_A": "1 Cu at 2.28, 1 Cr at 2.38", "height_over_the_clean_slab's_outermost_atom_A": 1.73, "most_displaced_atom_of_the_slab": "Cu, by 0.14 Å", "adatom's_Bader_charge_e": -0.05, "adatom's_Hirshfeld_moment_muB_along_the_top_layer's": 0.14, "change_in_the_work_function_eV": -0.27, "adatom's_rough_share_of_the_motion_along_the_path": 0.95, "atoms_around_the_adatom_A": "Cu 0.00 0.00 0.00; Cu 1.13 0.00 -1.98; Cr -1.49 0.00 -1.86; Cu -0.17 -2.13 -1.76; Cu -0.17 2.13 -1.77; Cu 2.36 -2.19 -1.88; Cu 2.36 2.19 -1.89; Cu -2.70 2.19 -1.87; Cu -2.70 -2.18 -1.87; Cr 3.61 0.00 -1.74; Cu -0.18 -0.73 -3.95"}, "other site 1": {"energy_over_the_lowest_site_eV": 0.002, "place": "an hcp hollow (above an atom of the second layer)", "nearest_neighbours_A": "3 Cu at 2.35", "height_over_the_clean_slab's_outermost_atom_A": 1.62, "most_displaced_atom_of_the_slab": "Cr, by 0.06 Å", "adatom's_Bader_charge_e": -0.01, "adatom's_Hirshfeld_moment_muB_along_the_top_layer's": 0.07, "change_in_the_work_function_eV": -0.29, "atoms_around_the_adatom_A": "Cu 0.00 0.00 0.00; Cu 0.00 -1.50 -1.81; Cu 1.30 0.75 -1.81; Cu -1.30 0.75 -1.81; Cr -2.51 -1.45 -1.57; Cr 2.51 -1.45 -1.57; Cr 0.00 2.90 -1.57; Cu 0.00 0.00 -3.84"}}, "clean_surface": {"work_function_eV": {"PBEsol": 4.72, "r²SCAN+rVV10": 4.65, "RPBE": 4.41}, "top_layer's_d_band_centre_from_the_Fermi_level_eV": {"PBEsol": {"Cr": 0.4, "Cu": -2.69}}, "largest_Hirshfeld_moment_of_an_atom_muB": {"PBEsol": 3.6, "r²SCAN+rVV10": 3.91, "RPBE": 3.83}}, "free_atom": {"moment_muB": {"PBEsol": 1.0, "r²SCAN+rVV10": 1.0, "RPBE": 1.0}}, "run_times": ["r²SCAN+rVV10 relaxation of a bulk metal in the DFT code (1 atoms): 8 s on 8 vCPUs (AMD EPYC).", "r²SCAN+rVV10 relaxation of a clean slab (64 atoms): 335 s on 16 vCPUs (AMD EPYC).", "PBEsol relaxation of a bulk metal in the DFT code (1 atoms): 7 s on 8 vCPUs (AMD EPYC).", "PBEsol relaxation of a clean slab, 2 runs (64 atoms): 41 to 304 s each on 16 vCPUs (Intel Xeon).", "search for sites and paths on the learned potential PET-OMat-S v1.0.0 (65 atoms): 209 s on 8 vCPUs (AMD EPYC).", "PBEsol single points that steer the search in the DFT code, 6 runs (65 atoms): 48 to 309 s each on 16 vCPUs (AMD EPYC, Intel Xeon).", "search for sites and paths on the learned potential PET-MAD-S v1.6.0, corrected to the DFT points so far, 2 runs (65 atoms): 445 to 692 s each on 8 vCPUs (AMD EPYC, Intel Xeon).", "PBEsol points that settle a minimum, and its search for lower states, in the DFT code, 2 runs (65 atoms): 120 to 289 s each on 16 vCPUs (AMD EPYC, Intel Xeon).", "PBEsol points that settle a saddle, and its search for lower states, in the DFT code (65 atoms): 248 s on 16 vCPUs (Intel Xeon).", "PBEsol single point of a clean slab, with the search for lower states, in the DFT code (64 atoms): 142 s on 16 vCPUs (AMD EPYC).", "PBEsol states of a free atom in the DFT code (1 atoms): 11 s on 8 vCPUs (AMD EPYC).", "PBEsol single points for the adatom's vibrations in the DFT code, 2 runs (65 atoms): 159 to 336 s each on 16 vCPUs (AMD EPYC, Intel Xeon).", "r²SCAN+rVV10 single point of a clean slab, with the search for lower states, in the DFT code (64 atoms): 388 s on 16 vCPUs (Intel Xeon).", "r²SCAN+rVV10 states of a free atom in the DFT code (1 atoms): 30 s on 8 vCPUs (AMD EPYC).", "r²SCAN+rVV10 points that settle a minimum, and its search for lower states, in the DFT code, 2 runs (65 atoms): 404 to 694 s each on 16 vCPUs (AMD EPYC, Intel Xeon).", "r²SCAN+rVV10 points that settle a saddle, and its search for lower states, in the DFT code (65 atoms): 409 s on 16 vCPUs (AMD EPYC).", "RPBE relaxation of a bulk metal in the DFT code (1 atoms): 6 s on 8 vCPUs (AMD EPYC).", "RPBE relaxation of a clean slab, 2 runs (64 atoms): 44 to 159 s each on 16 vCPUs (AMD EPYC).", "RPBE single point of a clean slab, with the search for lower states, in the DFT code (64 atoms): 139 s on 16 vCPUs (AMD EPYC).", "RPBE states of a free atom in the DFT code (1 atoms): 11 s on 8 vCPUs (AMD EPYC).", "RPBE points that settle a minimum, and its search for lower states, in the DFT code, 2 runs (65 atoms): 140 to 323 s each on 16 vCPUs (AMD EPYC, Intel Xeon).", "RPBE points that settle a saddle, and its search for lower states, in the DFT code (65 atoms): 348 s on 16 vCPUs (Intel Xeon)."]}